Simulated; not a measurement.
{"formula": "Hg3Se2S", "space_group": "Cc", "property": "relaxed structure and formation energy", "method": {"name": "r²SCAN+rVV10", "program": "our DFT code", "known_error": "On compounds with a large volume per atom in our tests, it missed measured formation enthalpies by 0.06 eV per atom and volumes by 1.7% on average. Its competing phases and elements may have used one too. Put on one zero, their energies agreed within 0.13 meV per atom in nine of ten, but about one magnetic run in fifty ended in another state."}, "notes": ["A learned potential took the relaxation's first steps, and DFT finished it. No distortion of lower symmetry was looked for, except any that an order of spins or orbitals brings, so the crystal may be unstable against one.", "The values with spin–orbit coupling rest on a further run, with no atom moved. All the others leave it out. In our tests on six compounds, our DFT code and VASP differed by 0.01 eV per atom on average in the coupling's effect on the formation energy.", "The hull is built from a list of measured and predicted phases of these elements, in the same method. Most of those were relaxed by a learned potential and then loosely by DFT, which in a few left the potential's cell as it was.", "A label such as Hg1 counts that element's sites, in the structure's order.", "The formation energy is relative to solid Hg, trigonal Se and orthorhombic S₈.", "Our list of phases has no other structure of this formula, so none was compared."], "caution": "Some of these results are doubtful; see the notes after them.", "structure": {"cell": {"a": 7.42, "b": 12.857, "c": 7.419, "beta": 109.44}, "sites": [["Hg", "4a", 0, 0.0778, 0], ["Hg", "4a", 0.0017, 0.2431, 0.5148], ["Hg", "4a", 0.0131, 0.4165, 0.0179], ["Se", "4a", 0.3795, 0.0848, 0.1369], ["Se", "4a", 0.3805, 0.2529, 0.6354], ["S", "4a", 0.3791, 0.4192, 0.1351]], "relaxed_in": "r²SCAN+rVV10", "before_relaxation": {"source": "a calculated one from the Alexandria database", "space_group": "Cc", "cell": {"a": 7.56, "b": 13.094, "c": 7.558, "beta": 109.5}, "sites": [["Hg", "4a", 0, 0.0781, 0], ["Hg", "4a", 0.0024, 0.2439, 0.5121], ["Hg", "4a", 0.0156, 0.4165, 0.0134], ["Se", "4a", 0.3804, 0.084, 0.1334], ["Se", "4a", 0.3814, 0.2521, 0.6329], ["S", "4a", 0.3811, 0.4186, 0.1337]]}}, "values": {"formation_energy_eV_per_atom": -0.217, "energy_above_hull_meV_per_atom": 32, "cohesive_energy_eV_per_atom": 2.0, "band_gap_eV": 0.0, "states_at_fermi_level_per_eV_per_atom": 0.006, "unenhanced_sommerfeld_coefficient_mJ_per_K2_per_mol_of_atoms": 0.015, "density_g_per_cm3": 7.88, "volume_Å3_per_atom": 27.81, "magnetic_order": "none", "formation_energy_with_spin_orbit_eV_per_atom": -0.23, "band_gap_with_spin_orbit_eV": 0.0, "states_at_fermi_level_with_spin_orbit_per_eV_per_atom": 0.002, "dimensions_of_bonding": 3, "is_polar": true, "nearest_neighbours_Å": {"Hg–S": 2.55, "Hg–Se": 2.65}, "neighbours": {"Hg1": "2 S at 2.55 and 2.56 Å and 2 Se at 2.66 and 2.67 Å [HgS₂Se₂ tetrahedron, angles 106 to 112°]", "Hg2": "1 S at 2.55 Å and 3 Se (1 at 2.65 and 2 at 2.66 Å) [HgSSe₃ tetrahedron]", "Hg3": "1 S at 2.56 Å and 3 Se (2 at 2.65 and 1 at 2.67 Å) [HgSSe₃ tetrahedron]", "Se1": "4 Hg (1 at 2.65, 2 at 2.66 and 1 at 2.67 Å)", "Se2": "4 Hg (2 at 2.65, 1 at 2.66 and 1 at 2.67 Å)", "S": "4 Hg (2 at 2.55 and 2 at 2.56 Å)"}, "lowest_mixture_of_other_formulas": [{"formula": "HgSe", "space_group": "P3_221", "share_of_atoms": 0.667, "formation_energy_eV_per_atom": -0.254, "structure_is_from": "the Materials Project"}, {"formula": "HgS", "space_group": "P3_221", "share_of_atoms": 0.333, "formation_energy_eV_per_atom": -0.242, "structure_is_from": "the Materials Project"}], "energy_above_that_mixture_meV_per_atom": 32}, "notes_on_the_results": {"notes": ["The states at the Fermi level are averaged over about 0.1 eV. The mesh of k-points doesn't resolve so few, so they and the Sommerfeld coefficient are only rough.", "Through its 2 Se and 2 S, Hg1 shares corners with 12 Hg (Hg–S/Se–Hg 108 to 112°). Through their 3 Se and 1 S, Hg2 and Hg3 each share corners with 12 Hg (Hg–S/Se–Hg 107 to 112°).", "The HgSe in the mixture lies 24 meV per atom below its usual form, which is in space group F-43m (COD 9000047).", "The relaxed crystal is itself among the listed phases, one from Alexandria.", "No lower state came from starting with parallel spins.", "Any gap is under 0.05 eV, as the valence and conduction bands touch or nearly do. They are at most 0.01 eV apart.", "With spin–orbit coupling any gap is at most 0.02 eV.", "Its bands, in r²SCAN+rVV10, touch or overlap only slightly, and that functional can close a real gap."]}, "run_times": {"relaxation_and_ground_state": ["The learned potential PET-MAD, first guess at the structure, which DFT may not use (12 atoms): 19 s on 4 vCPUs (AMD EPYC).", "Our DFT code, r²SCAN+rVV10 single point (12 atoms, 3×3×3 k-mesh, spin-polarised): 21 s on 4 vCPUs (AMD EPYC).", "Our DFT code, r²SCAN+rVV10 single point, 4 runs (12 atoms): from 8 s (96 k-points, light settings) to 28 s (288 k-points) on 16 vCPUs (AMD EPYC), summing to 69 s.", "Our DFT code, r²SCAN+rVV10 relaxation (12 atoms, 5×5×5 k-mesh, 5 steps): 30 s on 16 vCPUs (AMD EPYC).", "Our DFT code, r²SCAN+rVV10 single point with band energies, 2 runs (12 atoms, 135 k-points): 9 s (bands at 5 k-points) and 25 s (bands at 211 k-points) on 16 vCPUs (AMD EPYC).", "Our DFT code, r²SCAN+rVV10 single point with density of states (12 atoms, 4×4×4 k-mesh, 8×8×8 k-mesh for the density of states): 40 s on 16 vCPUs (AMD EPYC).", "Our DFT code, r²SCAN+rVV10+SOC single point with density of states (12 atoms, 4×4×4 k-mesh, 8×8×8 k-mesh for the density of states): 4.2 min on 16 vCPUs (AMD EPYC).", "Our DFT code, r²SCAN+rVV10+SOC single point with band energies (12 atoms, 4×4×4 k-mesh, bands at 10 k-points): 24 s on 16 vCPUs (AMD EPYC).", "Together these used 2.0 vCPU-hours."]}}